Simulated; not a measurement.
{"formula": "Sm8CoGa3", "space_group": "P6_3mc", "property": "band gap and magnetic moments under pressure", "method": {"name": "r²SCAN, from cells of slightly less and more volume with the shape and atoms relaxed, at 0 K", "program": "our DFT code", "known_error": "In our tests of r²SCAN on nine mostly stiff crystals without moments, the gap's dE/d ln V was on average 1.0 eV from the measured one and its dE/dP 7 meV per GPa, though a soft crystal's error per GPa can be many times that, and those tests say nothing of a magnet's slopes; none of those tests used our PAW files with 4f in the core."}, "notes": ["With 4f held in the core, the band edges are those of the other electrons, and the real crystal may have a 4f level between them.", "The remaining notes are on the crystal's structure and ground state.", "Sm is calculated as trivalent, with its 4f electrons held in the core, so their moment and levels are left out. Its PAW file is pslibrary's, regenerated with an added f projector that was set by agreement with VASP.", "r²SCAN can choose the wrong magnetic order, or give one to a crystal that really has none."], "caution": "Some of these results are doubtful; see the notes after them.", "structure": {"cell": {"a": 10.225, "c": 7.028}, "sites": [["Sm", "2a", 0, 0, 0], ["Sm", "2b", "1/3", "2/3", 0.1028], ["Sm", "6c", 0.1714, 0.8286, 0.7821], ["Sm", "6c", 0.463, 0.537, 0.4829], ["Co", "2b", "1/3", "2/3", 0.7161], ["Ga", "6c", 0.164, 0.836, 0.2329]], "relaxed_in": "r²SCAN", "starting_structure": "a calculated one from the Materials Project"}, "values": {"gap_slope_with_pressure_meV_per_GPa": null, "gap_slope_with_log_volume_eV": null, "least_direct_gap_slope_with_log_volume_eV": 0.62, "log_moment_slope_with_log_volume": 4.82, "hydrostatic_bulk_modulus_GPa": 49.4}, "ground_state": {"method": "r²SCAN", "program": "our DFT code", "energy_above_hull_meV_per_atom": 0, "band_gap_eV": 0.06, "magnetic_order_without_4f_moments": "antiferromagnetic", "kind_of_order_is_decided_in_this_method": false}, "notes_on_the_results": {"notes": ["With 1% less and more volume (steps of 0.01 in ln V), and the shape and atoms relaxed, in the same magnetic order, the pressure changes by +0.50 and −0.49 GPa, which is a bulk modulus of 49.4 GPa. Each 1% of volume changes a by 0.20% and c by 0.60%.", "The r²SCAN gap changes by −14 meV when squeezed and by +6 meV when stretched. Those make no single slope, as the bottom of the conduction bands moves to another k-point when squeezed. The squeezed side alone gives a dE/d ln V of 1.36 eV and the stretched side 0.60, and neither counts as a result.", "The least direct gap changes by −6 meV when squeezed and by +6 meV when stretched, so its dE/d ln V is 0.62 eV and its dE/dP is −12.5 meV per GPa.", "The integral of the spin density's size, which is 0.18 μB per atom, changes by −4.88% when squeezed and by +4.76% when stretched, so d ln m/d ln V is 4.82.", "A slope of under 1 eV in the volume is within the method's error, so even its sign is unsure.", "The remaining notes are on the crystal's structure and ground state.", "The magnetic order is undecided, since the lowest states are too close to rank with confidence.", "Calculated moments can open a gap as narrow as this crystal's in one that is really a metal, as r²SCAN's do in TaSe₂, though a real gap may also be wider."]}, "run_times": {"this_property": ["Our DFT code, r²SCAN relaxation in a fixed cell, 5 runs (48 atoms, 100 k-points, spin-polarised): from 3.4 min (1 step) to 11 min (3 steps) on 16 vCPUs, summing to 34 min.", "Our DFT code, r²SCAN single point with band energies, 3 runs (48 atoms, 100 k-points, bands at 48 k-points, spin-polarised): 4.7 to 4.9 min each on 16 vCPUs (AMD EPYC), summing to 14 min.", "Together these used 13 vCPU-hours."]}}